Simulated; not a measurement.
{"formula": "KInBr4", "space_group": "Pnna", "property": "point defect", "of": {"defect": "Ni on In's site"}, "method": {"name": "HSE06 supercell at one k-point, with the atoms held where r²SCAN+rVV10 left them after a search in PBEsol, and corrected for its size", "program": "VASP 6.6.1, with our DFT code for the band gap and the permittivities, and pydefect 0.10.1 for the correction", "known_error": "Twelve levels of V to Ni in five semiconductors, none an oxide or halide, lay 0.2 eV too near the valence band on average and up to 0.75."}, "notes": ["Charges from +1 to −3 were calculated, in a supercell of 48 atoms whose images lie 12.9 Å apart. There, at one mean-value k-point, away from Γ, VASP relaxed 29 defect structures with PBEsol, and then, with r²SCAN+rVV10, the best at each charge that the defect held. A relaxation stops, often at its first step in the second functional, once it is predicted to gain under 4 meV more in the first or 8 meV in the second, and that gain is counted. One that runs out of steps may have up to 50 meV left. The size correction (after Kumagai and Oba) uses a static permittivity of 5.0 to 5.7 by axis.", "VASP then ran HSE06 on five of the defect's structures and on the perfect cell, with the atoms held. Those are the states that were stable in r²SCAN or might become so, with any other spin that lay lowest in PBEsol but that neither of the two could hold, and the hybrid hasn't tested any other charge. The valence-band top is the perfect cell's highest level, moved by r²SCAN's step from its k-point to the true top, and the gap of 4.1 eV is HSE06's by our DFT code.", "Where Ni has a partly filled d or f shell, its levels are less sure, since its structures and spins come from semilocal functionals, and a hybrid too can misplace such a shell.", "Only the nearest neighbours are listed, so longer bonds may be left out.", "The remaining notes are on the crystal's structure and ground state.", "The gap of a halide in r²SCAN+rVV10 is typically 25 to 35% too narrow, by our tests."], "caution": "Some of these results are doubtful; see the notes after them.", "structure": {"cell": {"a": 7.864, "b": 10.199, "c": 10.325}, "sites": [["K", "4d", 0.177, 0.25, 0.25], ["In", "4c", 0.25, 0, 0.6793], ["Br", "8e", 0.0049, 0.546, 0.3208], ["Br", "8e", 0.1521, 0.6923, 0.9549]], "relaxed_in": "r²SCAN+rVV10", "starting_structure": "a measured one from the Crystallography Open Database"}, "values": {"host_band_gap_eV": 4.1, "stable_charges": [0, -1], "further_charges_may_be_stable": true, "transition_levels": [{"charges": "0/-1", "above_valence_band_eV": 1.71, "below_conduction_band_eV": 2.39}]}, "ground_state": {"method": "r²SCAN+rVV10", "program": "our DFT code", "energy_above_hull_meV_per_atom": 0, "magnetic_order": "none"}, "notes_on_the_results": {"notes": ["The study in r²SCAN has these doubts. At a charge of +1, but for the move of the valence-band top to HSE06's, holes are bound hardly more deeply than in the perfect crystal, if at all, and may lie on the host. So that charge isn't counted. Whether a charge more positive than 0 is stable isn't known, since that turns on an energy that this method can't give. The hybrid ran only on its structures, so a level beside a charge of +1 isn't settled here either.", "As the Fermi level rises through the gap, the defect's charge goes from 0 to −1. (0/−1) lies 1.71 eV above the valence-band top and 2.39 eV below the conduction-band bottom. No positive state was found to be stable in the gap (though the crossing (+1/0) lies only 0.16 eV inside the valence band).", "Counting from the valence-band top, the study from r²SCAN+rVV10's energies, in the same gap, has (+1/0) at 0.27 eV; (0/−1) at 2.17 eV. Not all of that study's levels are settled.", "At a charge of −1, with two unpaired electrons and 89% of the atoms' spin on one Ni, it has 4 Br at 2.41 Å, where In had 4 Br at 2.52 Å. At a charge of 0, with three unpaired electrons and 67% of the atoms' spin on one Ni, it has 4 Br at 2.29 Å, where In had 4 Br at 2.52 Å.", "HSE06 often makes so wide a gap too narrow, by a few tenths of an eV or, in the widest, by over 2 eV, so levels may lie further from one edge or both than is given, and one just inside the true gap may be missed."]}, "run_times": {"this_property": ["Our DFT code, r²SCAN single point (24 atoms, 3×3×3 k-mesh): 20 s on 4 vCPUs (AMD EPYC).", "Our DFT code, r²SCAN single point (24 atoms, 54 k-points): 12 s on 16 vCPUs (AMD EPYC).", "Our DFT code, r²SCAN single point with band energies (24 atoms, 3×3×3 k-mesh, bands at 47 k-points): 15 s on 16 vCPUs (AMD EPYC).", "Our DFT code, r²SCAN single point with band energies (24 atoms, 3×3×3 k-mesh, bands at 4 k-points): 34 s on 4 vCPUs (AMD EPYC).", "Our DFT code, HSE06 single point (24 atoms, 8 k-points): 1.8 min on 32 vCPUs (Intel Xeon).", "Our DFT code, r²SCAN single point with band energies (24 atoms, 36 k-points, bands at 4 k-points): 8 s on 16 vCPUs (AMD EPYC).", "Our DFT code, r²SCAN DFPT Γ-point phonons, permittivity and Born charges with their ground state (24 atoms, 3×3×3 k-mesh, further k-points of its own for the field's response): 1.8 min on 16 vCPUs (Intel Xeon).", "pydefect, finite-size charge corrections, 33 runs: 1 to 4 s each on 4 vCPUs, summing to 68 s.", "Its runs, timed or not, include those on the perfect crystal, and the semilocal search for the defect's structures."]}}